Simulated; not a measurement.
{"formula": "Ca", "space_group": "Fm-3m", "property": "relaxed structure and ground state", "method": {"name": "rev-vdW-DF2", "program": "VASP 6.6.1", "in_general": "The crystal is relaxed with density functional theory in VASP, a plane-wave PAW code, using rev-vdW-DF2, a nonlocal van der Waals functional, with spin. DFT starts from a learned potential's guess (PET-MAD or PET-OMat) where that lies near the starting structure, and from the starting structure too where the guess goes far. A few collinear magnetic orders are tried wherever a moment survives, and the relaxation keeps the starting symmetry unless such an order lowers it. All this is at 0 K, for perfectly ordered crystals, without zero-point energy, spin–orbit coupling or a Hubbard U. VASP gives the energies, forces and stresses, and our own optimiser moves the atoms and the cell, with the stress corrected for the finite cutoff."}, "structure": {"cell": {"a": 5.456}, "sites": [["Ca", "4a", 0, 0, 0]], "relaxed_in": "rev-vdW-DF2", "starting_structure": "a measured one from the Crystallography Open Database", "before_relaxation": {"space_group": "Fm-3m", "cell": {"a": 5.588}, "sites": [["Ca", "4a", 0, 0, 0]]}}, "values": {"volume_Å3_per_atom": 40.61, "density_g_per_cm3": 1.64, "formation_energy_eV_per_atom": 0.0, "band_gap_eV": 0.0, "magnetic_order": "none"}, "measured": ["Measured at 299 K: a = 5.588 Å (Bernstein and Smith, Acta Crystallographica, 1959; COD 9011033). The relaxed volume is 6.9% smaller."], "notes_on_the_results": {"notes": ["Relaxed Ca: space group Fm-3m, 1 atom in the primitive cell, 40.61 Å³ per atom, 1.64 g/cm³", "Neighbours: Ca has 12 Ca at 3.86 Å [cuboctahedron].", "Formation energy: 0.000 eV per atom, from fcc Ca (space group Fm-3m).", "Magnetism: no moments survive from a start with parallel spins.", "Band gap (rev-vdW-DF2): none, so it is a metal. The density of states at the Fermi level, averaged over about 0.1 eV, is 1.46 per eV per atom."]}, "run_times": {"this_calculation": ["VASP, rev-vdW-DF2 single point (1 atom, 5×5×5 k-mesh, spin-polarised, light settings): 26 s on 16 vCPUs (AMD EPYC).", "The learned potential PET-OMat, finite-difference Hessian to precondition DFT's relaxation, 3 runs (1 atom): 8 to 9 s each on 4 vCPUs (AMD EPYC), summing to 26 s.", "VASP, rev-vdW-DF2 relaxation, 3 runs (1 atom): from 27 s (11×11×11 k-mesh, 3 steps) to 49 s (14×14×14 k-mesh, 3 steps) on 16 vCPUs, summing to 1.8 min.", "VASP, rev-vdW-DF2 single point with band energies (1 atom, 10×10×10 k-mesh, bands at 108 k-points): 24 s on 16 vCPUs (Intel Xeon).", "Together these used 44 vCPU-minutes."]}}